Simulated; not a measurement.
{"formula": "C32H40N2S2", "space_group": "P-1", "property": "band gap", "method": {"name": "HSE06, without phonons or spin–orbit coupling, but for the values that name the coupling", "program": "dft", "known_error": ""}, "notes": ["Coordinates of k are in the reciprocal axes of the conventional cell."], "values": {"band_gap_eV": 2.41, "gap_type": "direct", "valence_top_at": "zone-boundary point k = (0.5, 0.5, 0)", "conduction_bottom_at": "zone-boundary point k = (0.5, 0.5, 0)", "least_direct_gap_eV": 2.41, "band_gap_with_spin_orbit_eV": 2.41}, "structure": {"cell": {"a": 5.787, "b": 10.785, "c": 11.81, "alpha": 65.13, "beta": 85.1, "gamma": 82.45}, "sites": [["C", "2i", -0.0008, 0.2437, 0.0518], ["C", "2i", 0.0376, 0.6574, 0.0688], ["C", "2i", 0.0985, 0.5491, 0.7417], ["C", "2i", 0.1062, 0.4541, 0.3291], ["C", "2i", 0.114, 0.3423, 0.4617], ["C", "2i", 0.1214, 0.4388, 0.8723], ["C", "2i", 0.1365, 0.0326, 0.3181], ["C", "2i", 0.1973, 0.2426, 0.1123], ["C", "2i", 0.2387, 0.963, 0.4352], ["C", "2i", 0.249, 0.1439, 0.2385], ["C", "2i", 0.3115, 0.4301, 0.9417], ["C", "2i", 0.3175, 0.3469, 0.5328], ["C", "2i", 0.3262, 0.2394, 0.667], ["C", "2i", 0.4295, 0.021, 0.4468], ["C", "2i", 0.4591, 0.8659, 0.1314], ["C", "2i", 0.4668, 0.7555, 0.2642], ["H", "2i", -0.0149, 0.0019, 0.2927], ["H", "2i", 0.0505, 0.6478, 0.4876], ["H", "2i", 0.0879, 0.6497, 0.7455], ["H", "2i", 0.0977, 0.5546, 0.3325], ["H", "2i", 0.1263, 0.8298, 0.9015], ["H", "2i", 0.1271, 0.2413, 0.4588], ["H", "2i", 0.1917, 0.6555, 0.1157], ["H", "2i", 0.1746, 0.8735, 0.51], ["H", "2i", 0.164, 0.2521, 0.7184], ["H", "2i", 0.2613, 0.5422, 0.6885], ["H", "2i", 0.27, 0.4423, 0.2788], ["H", "2i", 0.3104, 0.4497, 0.5316], ["H", "2i", 0.3356, 0.1367, 0.6678], ["H", "2i", 0.3043, 0.8679, 0.0836], ["H", "2i", 0.3056, 0.7675, 0.3162], ["H", "2i", 0.3877, 0.1497, 0.9238], ["H", "2i", 0.437, 0.5056, 0.9018], ["H", "2i", 0.4813, 0.333, 0.483], ["H", "2i", 0.4574, 0.9674, 0.1312], ["H", "2i", 0.4753, 0.6535, 0.2638], ["N", "2i", 0.3504, 0.3363, 0.057], ["S", "2i", 0.4863, 0.1612, 0.3089]], "relaxed_in": "r²SCAN+rVV10", "starting_structure": "a measured one from the Crystallography Open Database"}, "ground_state": {"method": "r²SCAN+rVV10", "program": "dft", "energy_above_hull_meV_per_atom": 115, "band_gap_eV": 1.88, "magnetic_order": "none"}, "notes_on_the_results": {"notes": ["Spin–orbit coupling doesn't change the gap in r²SCAN on this structure, and so is taken not to change HSE06's.", "The remaining notes are on the crystal's structure and ground state.", "Its volume ends 6% smaller than in the measured structure from which it began. The calculation leaves out thermal and zero-point expansion."]}, "run_times": {"this_property": ["HSE06 single point with band energies (76 atoms, 16 k-points, bands at 4 k-points): 40 s on 32 vCPUs (Intel Xeon).", "r²SCAN single point, 2 runs (76 atoms): 7 s (16 k-points) and 27 s (72 k-points) on 16 vCPUs (AMD EPYC).", "r²SCAN single point with band energies, 3 runs (76 atoms, 16 k-points): from 22 s (bands at 32 k-points) to 60 s (bands at 90 k-points) on 16 vCPUs (Intel Xeon), summing to 1.8 min.", "r²SCAN+SOC single point with band energies (76 atoms, 16 k-points, with a search for the band edges over many further k-points): 68 s on 16 vCPUs (Intel Xeon).", "Together these used 77 vCPU-minutes.", "Of these, the runs added for a study of the band edges with spin–orbit coupling (methods run: r²SCAN, r²SCAN+SOC) used 56 vCPU-minutes.", "A calculation may also rest on runs that weren't added for it."]}}